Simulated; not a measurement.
{"formula": "CsSmCdTe3", "space_group": "Cmcm", "property": "orbital make-up of the electronic states", "method": {"name": "r²SCAN+rVV10, with Löwdin's projections of the states", "program": "our DFT code", "known_error": "In our tests on 61 crystals, our DFT code and VASP agreed within 0.05 eV on a centre and 1 point on a share nine times in ten, but another choice of orbitals often changes a share by 10 to 60% of itself, and typically moves a centre by 0.1 eV, or by 0.3 for an early metal's d and 0.7 for a metal's p."}, "notes": ["Our DFT code projects the states on free atoms' orbitals, made orthogonal by Löwdin's method, and our own script averages over energy, so counts and shares are approximate.", "A shell's centre is the mean energy of the middle 80% of its filled states, over all its element's atoms, and its marks are the means around their 10% and 90% points. Its count includes its share of the bonds, so a formally empty shell has one too.", "In our tests against measurement (in arXiv:1505.05245 and arXiv:2007.11150), r²SCAN put the d states of Zn and Cd 1.6 to 3.2 eV too high.", "Energies are from the valence-band top, and states are counted down to −17 eV. A shell may have gaps between its marks, so its centre is a mean and needn't be a level. Weight in a distant band can pull a mark far out, and the centre too.", "The shares of the highest filled and the lowest empty state are means over any states that are degenerate with them. Those within 0.3 eV can differ, since a flatter band nearby can outweigh that state.", "The rest of the states lies in shells that aren't named, such as most elements' outer s, or in no orbital, as between the atoms. Most metals' empty p shells aren't projected on, so their neighbours' counts and shares take in part of that weight.", "The empty d shell of Cs isn't projected on, so the other atoms' shares take in part of that weight.", "The d shell of Sm is wide enough to take in part of the neighbours' states, so its weight in the filled states can be too high.", "These states are calculated without spin–orbit coupling, which would split Cs 5p and Te 5p.", "The remaining notes are on the crystal's structure and ground state.", "Sm is calculated as trivalent, with its 4f electrons held in the core, so their moment and levels are left out. Its PAW file is pslibrary's, regenerated with an added f projector that was set by agreement with VASP.", "Sm's empty 4f level may really lie below the conduction band, and narrow the gap.", "The gap in r²SCAN+rVV10 is typically 20 to 30% too narrow, by our tests.", "With spin–orbit coupling a gap in r²SCAN+rVV10 is usually too narrow, so it needn't be nearer the real one than the gap without.", "The ground state's values with spin–orbit coupling are our DFT code's without it, plus the changes that VASP finds in r²SCAN, since our DFT code can't add it with our PAW files that hold 4f electrons in the core."], "caution": "The crystal's structure or ground state is in some doubt; see the notes after the results.", "values": {"filled_shells": {"Cs 5p": {"electrons_per_atom": 6.0, "centre_eV": -8.45, "lower_mark_eV": -8.7, "upper_mark_eV": -8.2}, "Sm 5d": {"electrons_per_atom": 1.9, "centre_eV": null, "lower_mark_eV": null, "upper_mark_eV": -1.2}, "Cd 4d": {"electrons_per_atom": 10.0, "centre_eV": -8.5, "lower_mark_eV": -9.0, "upper_mark_eV": -8.2}, "Te 5s": {"electrons_per_atom": 1.8, "centre_eV": -10.4, "lower_mark_eV": -11.0, "upper_mark_eV": -7.9}, "Te 5p": {"electrons_per_atom": 4.9, "centre_eV": -1.72, "lower_mark_eV": -3.4, "upper_mark_eV": -0.6}}, "shares_within_0.3_eV_of_the_valence_band_top_percent": {"Te 5p": 95, "Sm 5d": 2, "Cd 4d": 1, "the rest": 2}, "shares_within_0.3_eV_of_the_conduction_band_bottom_percent": {"Sm 5d": 74, "Te 5p": 8, "Te 5s": 1, "the rest": 17}, "shares_of_the_highest_filled_state_percent": {"Te 5p": 97, "Cd 4d": 1, "the rest": 1}, "shares_of_the_lowest_empty_state_percent": {"Sm 5d": 72, "Te 5p": 6, "Te 5s": 1, "the rest": 21}}, "structure": {"cell": {"a": 4.546, "b": 16.725, "c": 11.901}, "sites": [["Cs", "4c", 0, 0.2521, 0.25], ["Sm", "4a", 0, 0, 0], ["Cd", "4c", 0, 0.5403, 0.25], ["Te", "4c", 0, 0.9352, 0.25], ["Te", "8f", 0, 0.3734, 0.5489]], "relaxed_in": "r²SCAN+rVV10", "starting_structure": "a measured one from the Crystallography Open Database"}, "ground_state": {"method": "r²SCAN+rVV10", "program": "our DFT code", "energy_above_hull_meV_per_atom": 0, "magnetic_order_without_4f_moments": "none"}, "notes_on_the_results": {"notes": ["Part of Sm 5d lies far down, among the s bands, which pull its lower mark down to −8.6 eV, and can pull its centre too, which comes out at −2.47 eV, so neither is given as a value.", "The highest energy at which Cs 5p holds most of the states is −8.29 eV, with no empty range between that and the next filled states.", "The remaining notes are on the crystal's structure and ground state.", "The ground state's band edges weren't searched for again with spin–orbit coupling, so its gap with that may be too wide."]}, "run_times": {"this_property": ["Our DFT code, r²SCAN+rVV10 single point with density of states (12 atoms, 108 k-points, 845-point k-mesh for the density of states): 56 s on 16 vCPUs (AMD EPYC)."]}}